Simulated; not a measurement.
{"formula": "CsBiGeTe3", "space_group": "P2_1/m", "property": "effective masses", "method": {"name": "r²SCAN+rVV10 without spin–orbit coupling or phonons, as the bare bands' conductivity masses, averaged over each edge's carriers at 300 K", "program": "The DFT code and BoltzTraP2 26.3.1", "known_error": "Without spin–orbit coupling, masses in compounds of Tl, Pb, Bi, Po or At can be far off, and in our tests on two lead chalcogenides were about four times the measured ones or more."}, "notes": ["A carrier's mass is the harmonic mean over directions.", "The distance to the next band is the least at one k-point, among the states within 0.1 eV of the edge.", "Spin–orbit coupling on its heavy atoms can change the masses markedly.", "Coordinates of k are in the reciprocal axes of the conventional cell.", "The remaining notes are on the crystal's structure and ground state.", "The ground state's two gaps alone don't show whether spin–orbit coupling has inverted the bands.", "Without spin–orbit coupling, the gap in r²SCAN+rVV10 of a compound of Pb, Bi or Po can be far wider than the real one, as it is in PbTe and Bi₂Te₃.", "With spin–orbit coupling a gap in r²SCAN+rVV10 is usually too narrow, unless the bands are inverted, so it needn't be nearer the real one than the gap without."], "structure": {"cell": {"a": 9.616, "b": 4.301, "c": 12.33, "beta": 113.36}, "sites": [["Cs", "2e", 0.237, 0.25, 0.2874], ["Bi", "2e", 0.6287, 0.25, 0.1573], ["Ge", "2e", 0.1144, 0.25, 0.5478], ["Te", "2e", 0.1135, 0.25, 0.7646], ["Te", "2e", 0.6245, 0.25, 0.9075], ["Te", "2e", 0.6785, 0.25, 0.4274]], "relaxed_in": "r²SCAN+rVV10", "starting_structure": "a calculated one from the Alexandria database"}, "values": {"electron_mass_mₑ": 0.31, "electron_masses_by_direction_mₑ": {"along b": 0.12, "at 2° from a": 0.85, "at 2° from the normal to the ab plane": 7.4}, "electron_density_of_states_mass_mₑ": 0.81, "effective_density_of_conduction_states_at_300_K_per_cm3": 1.8e+19, "conduction_bottom_at": "near k = (0, 0, 0.11)", "distance_to_the_next_conduction_band_eV": 0.43, "hole_mass_mₑ": 0.55, "hole_masses_by_direction_mₑ": {"along b": 0.25, "along [101]": 0.68, "at 16° from [10−1]": 11}, "hole_density_of_states_mass_mₑ": 1.6, "effective_density_of_valence_states_at_300_K_per_cm3": 4.9e+19, "valence_top_at": "near k = (0.03, 0.16, 0.47)", "distance_to_the_next_valence_band_eV": 0.27}, "ground_state": {"method": "r²SCAN+rVV10", "program": "dft", "energy_above_hull_meV_per_atom": 21, "magnetic_order": "none"}, "run_times": {"this_property": ["r²SCAN+rVV10 single point with band energies, 6 runs (12 atoms, 48 k-points): from 16 s (bands at 39 k-points) to 47 s (bands at 320 k-points) on 16 vCPUs (Intel Xeon), summing to 3.3 min.", "r²SCAN+rVV10 single point with band energies (12 atoms, 48 k-points, bands at 2 k-points): 9 s on 4 vCPUs (AMD EPYC).", "BoltzTraP2, band interpolation and Boltzmann transport (12 atoms, 5 bands, 738 irreducible k-points): 17 s on 4 vCPUs (Intel Xeon).", "Together these used 55 vCPU-minutes."]}}